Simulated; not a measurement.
{"formula": "TaMn2", "space_group": "P6_3/mmc", "property": "relaxed structure and formation energy", "method": {"name": "r²SCAN", "program": "dft", "known_error": "On magnetic metals in our tests, it missed measured formation enthalpies by 0.08 eV per atom and volumes by 2% on average. Its competing phases and elements may have used one too. Put on one zero, their energies agreed within 0.13 meV per atom in nine of ten, but about one magnetic run in fifty ended in another state."}, "notes": ["A learned potential took the relaxation's first steps, and DFT finished it. No distortion of lower symmetry was looked for, except any that an order of spins or orbitals brings, so the crystal may be unstable against one.", "The values with spin–orbit coupling rest on a further run, with no atom moved and the spins started along c. All the others leave it out.", "The hull is built from a list of measured and predicted phases of these elements, in the same method. Most of those were relaxed by a learned potential and then loosely by DFT, which in a few left the potential's cell as it was.", "In our tests the cohesive energies of 22 transition metals missed by 0.4 eV per atom on average, and a compound carries its elements' errors in proportion.", "The states at the Fermi level are averaged over about 0.1 eV.", "A label such as Mn1 counts that element's sites, in the structure's order.", "The formation energy is relative to bcc Ta and antiferromagnetic δ-Mn (lower in r²SCAN than its usual form).", "The relaxed crystal is itself among the listed phases, one from the Materials Project.", "A non-collinear magnetic order, of which none was calculated, may be lower.", "r²SCAN can give a metal moments that are too large, or that the real one lacks, and can choose the wrong order."], "caution": "Some of these results are doubtful; see the notes after them.", "values": {"formation_energy_eV_per_atom": -0.095, "energy_above_hull_meV_per_atom": 0, "cohesive_energy_eV_per_atom": 4.9, "band_gap_eV": 0.0, "states_at_fermi_level_per_eV_per_atom": 0.78, "unenhanced_sommerfeld_coefficient_mJ_per_K2_per_mol_of_atoms": 1.84, "density_g_per_cm3": 11.3, "volume_Å3_per_atom": 14.25, "magnetic_order": "antiferromagnetic", "kind_of_order_is_decided_in_this_method": true, "net_moment_μB_per_formula_unit": 0.0, "formation_energy_with_spin_orbit_eV_per_atom": -0.101, "band_gap_with_spin_orbit_eV": 0.0, "states_at_fermi_level_with_spin_orbit_per_eV_per_atom": 0.78, "dimensions_of_bonding": 3, "is_polar": false, "nearest_neighbours_Å": {"Mn–Mn": 2.41, "Ta–Mn": 2.88}, "neighbours": {"Ta": "12 Mn (6 at 2.88, 3 at 2.90 and 3 at 2.92 Å) and 4 Ta (1 at 2.90 and 3 at 3.07 Å)", "Mn1": "6 Mn at 2.48 Å and 6 Ta at 2.92 Å [icosahedron]", "Mn2": "6 Mn (2 at 2.41, 2 at 2.48 and 2 at 2.56 Å) and 6 Ta (4 at 2.88 and 2 at 2.90 Å) [icosahedron]"}, "lowest_mixture_of_other_formulas": [{"formula": "TaMn", "space_group": "Pm-3m", "share_of_atoms": 0.667, "formation_energy_eV_per_atom": -0.131, "structure_is_by_analogy": true}, {"formula": "Mn", "share_of_atoms": 0.333}], "energy_above_that_mixture_meV_per_atom": -8}, "measured": ["The measured enthalpy of formation is −0.15 ± 0.026 eV per atom, by direct synthesis calorimetry, taken here to be of the form with space group P6_3/mmc (quoted by Yan et al., Journal of Alloys and Compounds, 2021).", "A measured enthalpy of formation is usually for about 298 K, and from the elements in their standard states. It includes zero-point motion and the heat that the compound and its elements take up from 0 K, which a calculated formation energy leaves out.", "Measured: formation enthalpy -43 kJ/mol (give or take 0.026, by direct synthesis calorimetry).", "Measured: volume 13.26 Å³/atom (diffraction)."], "structure": {"cell": {"a": 4.972, "c": 7.988}, "sites": [["Ta", "4f", "1/3", "2/3", 0.0683], ["Mn", "2a", 0, 0, 0], ["Mn", "6h", 0.8284, 0.6568, 0.25]], "relaxed_in": "r²SCAN", "before_relaxation": {"source": "a calculated one from the Materials Project", "space_group": "P6_3/mmc", "cell": {"a": 4.952, "c": 7.869}, "sites": [["Ta", "4f", "1/3", "2/3", 0.0603], ["Mn", "2a", 0, 0, 0], ["Mn", "6h", 0.8301, 0.6602, 0.25]]}}, "notes_on_the_results": {"notes": ["Another structure of this formula, in space group P6_3/mmc too but with its atoms arranged differently, lies 21 meV per atom above the crystal.", "In its magnetic order, a distortion strains the crystal by up to 1.1% and shifts atoms by up to 0.06 Å, which is averaged out in the structure that is given."]}, "run_times": {"relaxation_and_ground_state": ["r²SCAN single point, 4 runs (12 atoms, spin-polarised): from 16 s (75 k-points) to 3.1 min (320 k-points, light settings) on 4 vCPUs (AMD EPYC), summing to 5.0 min.", "r²SCAN single point (12 atoms, 320 k-points, spin-polarised, light settings): 1.9 min on 16 vCPUs (AMD EPYC).", "r²SCAN relaxation, 7 runs (spin-polarised): from 15 s (12 atoms, 320 k-points, 8 steps) to 84 s (12 atoms, 320 k-points, 10 steps) on 16 vCPUs (AMD EPYC), summing to 5.0 min.", "r²SCAN single point, 9 runs (12 atoms): from 9 s (320 k-points, light settings) to 34 s (320 k-points, spin-polarised, light settings) on 4 vCPUs (AMD EPYC), summing to 2.5 min.", "r²SCAN single point, 33 runs (spin-polarised): from 8 s (12 atoms, 320 k-points, light settings) to 48 s (24 atoms, 240 k-points) on 16 vCPUs (AMD EPYC), summing to 11 min.", "r²SCAN single point, with its SCF unconverged (12 atoms, 320 k-points, spin-polarised, light settings): 3.7 min on 4 vCPUs (AMD EPYC).", "r²SCAN single point with band energies (24 atoms, 240 k-points, bands at 137 k-points, spin-polarised): 99 s on 16 vCPUs (AMD EPYC).", "r²SCAN single point with density of states (24 atoms, 54 k-points, 432-point k-mesh for the density of states, spin-polarised): 27 s on 16 vCPUs (AMD EPYC).", "r²SCAN+SOC single point with density of states (24 atoms, 54 k-points, 432-point k-mesh for the density of states): 17 min on 16 vCPUs (AMD EPYC).", "Together these used 10 vCPU-hours."]}}